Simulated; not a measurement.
{"formula": "Na2Cu2NpSe4", "space_group": "C2/m", "property": "Mössbauer parameters", "of": {"nucleus": "237Np"}, "method": {"name": "r²SCAN", "program": "dft", "known_error": "In our tests its isomer shifts missed 6 measured ones by 6 mm/s on average, of a range of 92."}, "notes": ["The parameters are for atoms at rest. They are calculated with harder PAW data than usual. Velocities are for the γ ray of 59.54 keV. The coupling is eQVzz, for the ground level's tabulated quadrupole moment Q of +3886 mb (Stone, IAEA, INDC(NDS)-0833, 2021).", "The isomer shift is against NpAl₂, from the density at the nucleus by a straight line that is fitted to the measured shifts of 6 sites. So few sites, of which only one is in a metal, make the known error itself unsure. The one of Np(VI) was missed by 16 mm/s when it was left out of the fit. We haven't compared this nucleus's calculated couplings with measured ones.", "Spin–orbit coupling is left out, which can move the gradients at and beside Np. In our tests it moved some heavy elements' by next to nothing, and Bi's in Bi₂Se₃ by over half.", "The gradients are those of the magnetic state, whose order, uneven filling of the orbitals or slight distortion can give a site a gradient or an asymmetry that the structure's symmetry forbids.", "The remaining notes are on the crystal's structure and ground state.", "A partly filled 5f shell has several states in r²SCAN, and a calculation can end in one that is up to 0.1 eV per atom above the lowest, with another gap and another ranking of the magnetic orders.", "The ground state's moments on neptunium are the spins alone, without the orbital moments that spin–orbit coupling brings. The real moments on neptunium, and their order, may be quite different, or they may vanish.", "r²SCAN puts the filled 5f levels of neptunium too high and the empty ones too low, so the real gap may be much wider than r²SCAN's.", "r²SCAN can choose the wrong magnetic order, or give one to a crystal that really has none."], "caution": "The crystal's structure or ground state is in some doubt; see the notes after the results.", "values": {"sites": {"Np": {"isomer_shift_mm_per_s": 4, "quadrupole_coupling_mm_per_s": null}}}, "structure": {"cell": {"a": 14.564, "b": 4.007, "c": 7.553, "beta": 113.4}, "sites": [["Na", "4i", 0.1338, 0, 0.5679], ["Cu", "4i", 0.3145, 0, 0.0065], ["Np", "2a", 0, 0, 0], ["Se", "4i", 0.2101, 0, 0.203], ["Se", "4i", 0.4849, 0, 0.2541]], "relaxed_in": "r²SCAN", "starting_structure": "a calculated one from the Open Quantum Materials Database"}, "ground_state": {"method": "r²SCAN", "program": "dft", "energy_above_hull_meV_per_atom": 0, "magnetic_order": "antiferromagnetic"}, "notes_on_the_results": {"notes": ["At Np the calculation gives a quadrupole coupling eQVzz of −5.90 mm/s, from Vzz = −3.02 along b and η = 0.88, with Vzz in 10²¹ V/m².", "No quadrupole coupling is given as a value, since the f shell may be partly filled, and this calculation can't be relied on for which of its orbitals are filled.", "No hyperfine field is given, since at Np it usually comes mostly from the 5f electrons' orbital moment, which needs spin–orbit coupling.", "The remaining notes are on the crystal's structure and ground state.", "The ground state's band edges weren't searched for again with spin–orbit coupling, so its gap with that may be too wide."]}, "run_times": {"this_property": ["r²SCAN single point with electric field gradients (18 atoms, 120 k-points, spin-polarised, 800 eV cutoff): 9.5 min on 16 vCPUs (Intel Xeon)."]}}